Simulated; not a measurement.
{"formula": "NdVO4", "space_group": "I4_1/amd", "property": "the electronic and static permittivities, Born charges and optical vibrations at Γ", "method": {"name": "the dielectric response, starting from the crystal as relaxed in revPBE", "program": "our DFT code", "run_in": "revPBE", "as_run": ["Our DFT code calculated the response to a field and the vibrations at Γ by perturbation theory in revPBE, for the relaxed crystal."], "by_quantity": ["birefringence: revPBE, of the electrons alone, at long wavelengths; in size", "refractive index: revPBE, of the electrons alone, at long wavelengths"], "in_general": "Perturbation theory gives the electronic permittivity and, except in most magnets, the Born charges. Where it can't take the ground state's functional, another stands in. Harmonic vibrations give the ions' part. Against measurements, r²SCAN's electronic permittivity was typically 5% off (HSE06's 2%), at worst 31% high or 66% low, and the top frequency 3%. Across 120 crystals, r²SCAN's static permittivity was typically 4% off below 20, and 21% above. Our DFT code gives the electrons' response and force constants. A repeat uses VASP. Our own scripts take slopes where runs give only forces or Berry phases, impose symmetry and sum rules, find the modes, and apply Gonze and Lee's formulas.", "caveats": ["Our PAW files hold the 4f electrons of Nd in the core, as those of a trivalent ion, so its 4f moments and levels are left out unless a method treats that shell by name."]}, "notes": ["Our DFT code calculated the response to a field and the vibrations at Γ by perturbation theory in revPBE, for the relaxed crystal."], "values": {"electronic_permittivity": 4.08, "static_permittivity": 12.5, "refractive_index": 2.021, "birefringence": 0.233, "lowest_optical_vibration_at_Γ_in_cm⁻¹": 102, "highest_vibration_at_Γ_without_the_longitudinal_shift_in_cm⁻¹": 847, "highest_vibration_at_Γ_with_the_longitudinal_shift_in_cm⁻¹": 901}, "structure": {"origin_choice": 2, "cell": {"a": 7.49, "c": 6.493}, "sites": [["Nd", "4a", 0, 0.75, 0.125], ["V", "4b", 0, 0.25, 0.375], ["O", "16h", 0, 0.0717, 0.206]], "relaxed_in": "revPBE", "starting_structure": "a measured one from the Crystallography Open Database"}, "notes_on_the_results": {"notes": ["Electronic permittivity ε∞, with the ions held: 3.76 in the plane of a and b and 4.72 along c, with a mean of 4.08. Well below the gap and above the vibrations, the mean gives a refractive index of 2.021, and the birefringence is 0.233, with the higher index for a field along c.", "Born charges in e, as means over directions: Nd +4.54 (principal values +4.19, +4.19 and +5.22), V +3.68 (principal values +3.18, +3.18 and +4.69), O −2.05 (principal values −3.91, −1.51 and −0.74).", "Static permittivity, with the ions free and the cell held: 10.9 in the plane of a and b and 15.8 along c, with a mean of 12.5. Of the 8.46 that the ions add to the mean, 3.51 comes from the vibration at 150 cm⁻¹ (kinetic energy 39% Nd, 32% O and 28% V), 3.11 from that at 202 cm⁻¹ (46% O, 42% Nd and 12% V) and 0.89 from that at 741 cm⁻¹ (66% O and 34% V). The polar vibrations' mean frequency, weighted by what each adds and taken over inverse squares, is 188 cm⁻¹.", "Optical vibrations at Γ, without the longitudinal shift, run from 102 to 847 cm⁻¹, and number 33. The lowest one's kinetic energy is 100% O, and the highest one's 100% O. With the field that a long polar wave brings, the highest frequency in any direction is 901 cm⁻¹, and that vibration's kinetic energy is 66% O and 34% V."]}, "run_times": {"this_calculation": ["Our DFT code, revPBE DFPT Γ-point phonons, permittivity and Born charges with their ground state (12 atoms, 5×5×5 k-mesh): 59 s on 16 vCPUs (AMD EPYC)."]}}